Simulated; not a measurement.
{"property": "how strain changes a hop's barrier", "host": "rock-salt TiC", "formula": "TiC", "defect": "N on a site of C paired with a vacancy of C", "symbol": "N_C–v_C", "method": "Plane-wave PAW DFT, in a supercell of 128 sites with 4×4×4 k-points, Methfessel–Paxton smearing of 0.2 eV and the defect's own symmetry, at 0 K and without vibrations, dispersion or spin–orbit coupling. The starts are the lowest form and the highest saddle of the lowest path for long-range travel that a search with elastic bands had found in r²SCAN, without strain and with an older build. That path keeps the vacancy within 4.4 Å of the guest. PBEsol relaxed the atoms to 0.005 eV/Å without strain, and to 0.01 at each strain of the series. The saddle, to twice those forces, came from a minimum-mode search on 2×2×2 k-points that tested its curvature and order once but not its ends, and was mostly followed by relaxations across that mode and our own Newton steps along it. r²SCAN and RPBE each moved the atoms again, without strain. Each method has its own lattice and elastic constants, and its cutoff's middle is 510 eV in PBEsol, 570 eV in r²SCAN and 510 eV in RPBE. Each relaxed cell was searched for lower electronic states of that symmetry. A strained one starts from the unstrained structure and magnetic order, so another form may come lower under strain. Dipoles come from the stress less the perfect supercell's, averaged over the defect's own symmetry.", "known_error": "This kind missed its check against measurements. The main methods missed five measured migration volumes, all small and four of them in metals, by 93% of their mean size on average, and one in its sign. PBEsol came within 15% on average of ten activation volumes of diffusion in Cu, Ag, Au and Al, but those are mostly the vacancy's formation. Five interstitials' anisotropies at rest in bcc metals came within 4% on average, though four were measured only as one range. No compound or saddle's anisotropy was checked. The k-mesh suits the barrier and the migration volume, in which its error mostly cancels, but is coarse for each state's own relaxation volume and dipole. ", "definitions": "Strain and stress are positive in tension. The conventional cell's a lies along x and its b in the plane of x and y, and tensors are listed as xx, yy, zz, yz, xz and xy. The elastic dipole is minus the formation energy's slope in the strain, with the atoms' chemical potentials fixed. The relaxation volume is that energy's slope in the pressure, where 1 Å³ is 6.24 meV/GPa. It's the crystal's change of volume at a fixed number of sites. An atom's listed neighbours are only its nearest, and may leave out bonds that are over about a tenth longer. So these volumes and the series leave out the new site that a vacancy's atom may take elsewhere, which its formation volume and enthalpy would include. The barrier is the saddle's energy over the lowest form's, which needn't lie beside it, and leaves out the defect's formation. The migration dipole is the saddle's less the mean over the lowest form's orientations, and a positive migration volume means that pressure raises the barrier. Under biaxial strain the crystal is a film on the named plane with a free face, and under uniaxial stress a bar along the named direction with free sides, both by linear elasticity. Slopes are for the printed orientation under each equivalent plane or direction. The series takes at each sign the one that lowers the energy most, as if the defect could turn, and does so for the form and the saddle separately, so it gives the easiest copy of this hop, which needn't be enough for long-range travel. The barrier's slopes hold only while a strain splits the lowest form's orientations by less than kT.", "notes": ["Another saddle on the path lay within 0.15 eV of this one, and could become the highest under strain."], "host_crystal": {"space_group": "Fm-3m", "a_b_c_Å": {"PBEsol": [4.293, 4.293, 4.293], "r²SCAN": [4.328, 4.328, 4.328], "RPBE": [4.359, 4.359, 4.359]}, "volume_per_atom_Å3": {"PBEsol": 9.89, "r²SCAN": 10.13, "RPBE": 10.35}, "bulk_modulus_GPa": {"PBEsol": 268, "r²SCAN": 263, "RPBE": 239}, "elastic_constants_in_PBEsol_GPa": {"C11": 556, "C12": 124, "C44": 173}}, "lowest_form": {"structure_in_PBEsol": {"point_group_within_0.04_Å": "4mm", "in_words": "One N has 1 Ti at 1.99 Å and 5 Ti at 2.16 to 2.18 Å, and lies on a site of C, which in the perfect crystal has 6 neighbours at a mean 2.15 Å. A site of C, which in the perfect crystal has 6 neighbours at a mean 2.15 Å, is empty, with 6 Ti at 2.24 to 2.27 Å from its middle.", "nearest_atoms_Å": ["N 0.00 0.00 -2.13", "Ti 0.00 0.00 -0.14", "Ti -2.16 0.00 -2.17", "Ti 0.00 2.16 -2.17", "Ti 0.00 -2.16 -2.17", "Ti 2.16 0.00 -2.17", "Ti 0.00 0.00 -4.32", "Ti 0.00 2.24 2.13", "Ti -2.24 0.00 2.13", "Ti 2.24 0.00 2.13", "Ti 0.00 -2.24 2.13", "Ti 0.00 0.00 4.38"]}, "elastic_dipole_eV": {"PBEsol": [-0.9, -0.9, -1.2, 0.0, 0.0, 0.0], "r²SCAN": [-1.2, -1.2, -1.4, 0.0, 0.0, 0.0], "RPBE": [-0.4, -0.4, -0.8, 0.0, 0.0, 0.0]}, "relaxation_volume_Å3": {"PBEsol": -0.6, "r²SCAN": -0.8, "RPBE": -0.4}}, "saddle": {"structure_in_PBEsol": {"point_group_within_0.04_Å": "mmm", "in_words": "One N lies between the sites, with 2 Ti at 1.81 Å. A site of C, which in the perfect crystal has 6 neighbours at a mean 2.15 Å, is empty, with 6 Ti at 2.20 to 2.36 Å from its middle. A second has the same distances.", "nearest_atoms_Å": ["N 0.00 0.00 0.00", "Ti -1.28 1.28 0.00", "Ti 1.28 -1.28 0.00", "Ti -1.04 -1.04 -2.20", "Ti 1.04 1.04 -2.20", "Ti -1.04 -1.04 2.20", "Ti 1.04 1.04 2.20", "Ti 1.06 3.36 0.00", "Ti -1.06 -3.36 0.00", "Ti 3.36 1.06 0.00", "Ti -3.36 -1.06 0.00"]}, "Bader_charges_and_volumes_in_PBEsol": "N -1.43 e and 13.3 Å³", "elastic_dipole_eV": {"PBEsol": [16.1, 16.1, 3.1, 0.0, 0.0, -7.6], "r²SCAN": [15.9, 15.9, 5.3, 0.0, 0.0, -7.7], "RPBE": [15.6, 15.6, 5.6, 0.0, 0.0, -6.9]}, "relaxation_volume_Å3": {"PBEsol": 7.0, "r²SCAN": 7.5, "RPBE": 8.2}}, "hop": {"largest_moves_between_its_ends": "N by (2.1, 2.1, 0.0) Å", "barrier_eV": {"PBEsol": 3.88, "r²SCAN": 3.94, "RPBE": 3.45}, "migration_dipole_eV": {"PBEsol": [17.1, 17.1, 4.1, 0.0, 0.0, -7.6], "r²SCAN": [17.2, 17.2, 6.5, 0.0, 0.0, -7.7], "RPBE": [16.1, 16.1, 6.2, 0.0, 0.0, -6.9]}, "migration_volume_Å3": {"PBEsol": 7.6, "r²SCAN": 8.3, "RPBE": 8.6}, "slopes_of_the_barrier": {"meV_per_%_of_biaxial_strain": {"(0 0 1)": {"PBEsol": -323, "r²SCAN": -312, "RPBE": -293}, "(0 1 0), (1 0 0)": {"PBEsol": -136, "r²SCAN": -153, "RPBE": -144}}, "meV_per_%_of_strain_under_uniaxial_stress": {"[1 0 0], [0 1 0]": {"PBEsol": -132, "r²SCAN": -125, "RPBE": -117}, "[0 0 1]": {"PBEsol": 21, "r²SCAN": 2, "RPBE": 2}}}, "classical_rates_with_an_assumed_prefactor_of_1e13_per_s": {"at_400_°C": {"log10_of_hops_per_s": {"PBEsol": -16.1, "r²SCAN": -16.5, "RPBE": -12.8}, "factor_at_1_GPa_of_pressure": {"PBEsol": 0.44, "r²SCAN": 0.41, "RPBE": 0.4}, "range_of_the_methods_in_decades": 3.7}}}, "agreement_of_the_methods": "Each of the defect's volumes and slopes has 3 methods. Of the 7 that aren't close to zero, they agree on every sign, and their range is a median 11% of the largest size.", "series_in_PBEsol": {"hydrostatic_pressure": {"volume_change_%": [-1.5, 0.0, 1.5], "pressure_GPa": [4.15, 0.0, -3.89], "lowest_form": {"mean_distance_from_N_to_its_6_nearest_Ti_Å": [2.122, 2.133, 2.144], "mean_distance_from_an_empty_site_of_C_to_its_neighbours_Å": [2.23, 2.248, 2.265]}, "saddle": {"mean_distance_from_N_to_its_2_nearest_Ti_Å": [1.803, 1.809, 1.816], "mean_distance_from_an_empty_site_of_C_to_its_neighbours_Å": [2.266, 2.283, 2.299]}, "barrier_eV": [4.074, 3.883, 3.691]}, "biaxial_strain_on_(0 0 1)_unless_another_is_named": {"strain_%": [-2.0, -1.0, 0.0, 1.0, 2.0], "stress_GPa": [-14.01, -6.61, 0.0, 5.89, 11.15], "volume_change_per_unit_strain": 1.55, "lowest_form": {"plane": ["(0 1 0)", "(0 1 0)", null, "(0 0 1)", "(0 0 1)"], "mean_distance_from_N_to_its_6_nearest_Ti_Å": [2.113, 2.123, 2.133, 2.146, 2.159], "mean_distance_from_an_empty_site_of_C_to_its_neighbours_Å": [2.211, 2.23, 2.248, 2.266, 2.285]}, "saddle": {"plane": ["(0 1 0)", "(0 1 0)", null, "(0 0 1)", "(0 0 1)"], "mean_distance_from_N_to_its_2_nearest_Ti_Å": [1.805, 1.807, 1.809, 1.825, 1.84], "mean_distance_from_an_empty_site_of_C_to_its_neighbours_Å": [2.246, 2.264, 2.283, 2.298, 2.312]}, "barrier_eV": [4.12, 4.012, 3.883, 3.574, 3.284]}, "uniaxial_stress_along_[1 0 0]_unless_another_is_named": {"strain_%": [-1.0, 0.0, 1.0], "stress_GPa": [-5.38, 0.0, 4.83], "volume_change_per_unit_strain": 0.64, "lowest_form": {"direction": ["[0 0 1]", null, "[1 0 0]"], "mean_distance_from_N_to_its_6_nearest_Ti_Å": [2.13, 2.133, 2.138], "mean_distance_from_an_empty_site_of_C_to_its_neighbours_Å": [2.24, 2.248, 2.255]}, "saddle": {"direction": ["[0 0 1]", null, "[1 0 0]"], "mean_distance_from_N_to_its_2_nearest_Ti_Å": [1.814, 1.809, 1.816], "mean_distance_from_an_empty_site_of_C_to_its_neighbours_Å": [2.274, 2.283, 2.289]}, "barrier_eV": [3.859, 3.883, 3.754]}}, "run_times": ["PBEsol relaxation and search for lower states of the perfect supercell, in the DFT code (128 atoms): 90 s on 32 vCPUs (AMD EPYC).", "PBEsol relaxation and search for lower states, in the DFT code (127 atoms): 348 s on 32 vCPUs (AMD EPYC).", "PBEsol relaxations and searches for lower states under strain of the perfect supercell, in the DFT code, 5 runs (128 atoms): 177 to 742 s each on 32 vCPUs (AMD EPYC, Intel Xeon).", "PBEsol relaxations and searches for lower states under strain, in the DFT code, 3 runs (127 atoms): 525 to 1,853 s each on 32 vCPUs (AMD EPYC, AMD EPYC 9755, Intel Xeon).", "PBEsol saddle search, in the DFT code (127 atoms): 341 s on 32 vCPUs (Intel Xeon).", "PBEsol saddle search and search for lower states, in the DFT code (127 atoms): 703 s on 32 vCPUs (Intel Xeon).", "PBEsol saddle searches and searches for lower states under strain, in the DFT code, 3 runs (127 atoms): 397 to 1,343 s each on 32 vCPUs (AMD EPYC, Intel Xeon).", "r²SCAN relaxation and search for lower states of the perfect supercell, in the DFT code (128 atoms): 119 s on 32 vCPUs (AMD EPYC).", "r²SCAN relaxation and search for lower states, in the DFT code (127 atoms): 819 s on 32 vCPUs (Intel Xeon).", "r²SCAN saddle search and search for lower states, in the DFT code (127 atoms): 661 s on 32 vCPUs (Intel Xeon).", "RPBE relaxation and search for lower states of the perfect supercell, in the DFT code (128 atoms): 77 s on 32 vCPUs (AMD EPYC).", "RPBE relaxation and search for lower states, in the DFT code (127 atoms): 354 s on 32 vCPUs (Intel Xeon).", "RPBE saddle search and search for lower states, in the DFT code (127 atoms): 323 s on 32 vCPUs (Intel Xeon)."]}